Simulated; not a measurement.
{"formula": "Li4NCl", "space_group": "R-3m", "property": "relaxed structure and formation energy", "method": {"name": "r²SCAN", "program": "dft", "known_error": "On compounds other than oxides and halides in our tests, it missed measured formation enthalpies by 0.06 eV per atom and volumes by 1.6% on average. Its competing phases and elements may have used any of our builds. Put on one zero, their energies agreed within 0.13 meV per atom in nine of ten, but about one magnetic run in fifty ended in another state."}, "notes": ["A learned potential took the relaxation's first steps, and DFT finished it. No distortion of lower symmetry was looked for, except any that an order of spins or orbitals brings, so the crystal may be unstable against one.", "The hull is built from a list of measured and predicted phases of these elements, in the same method. Most of those were relaxed by a learned potential and then loosely by DFT, which in a few left the potential's cell as it was.", "A label such as Li1 counts that element's sites, in the structure's order.", "The formation energy is relative to bcc Li, N₂ molecules and Cl₂ molecules.", "Our list of phases has no other structure of this formula, so none was compared.", "The gap in r²SCAN is typically 20 to 30% too narrow, by our tests."], "values": {"formation_energy_eV_per_atom": -1.007, "energy_above_hull_meV_per_atom": 0, "cohesive_energy_eV_per_atom": 3.07, "band_gap_eV": 2.27, "gap_is_direct": false, "least_direct_gap_eV": 2.5, "density_g_per_cm3": 1.71, "volume_Å3_per_atom": 12.46, "magnetic_order": "none", "dimensions_of_bonding": 3, "is_polar": false, "nearest_neighbours_Å": {"Li–N": 1.9, "Li–Cl": 2.51}, "neighbours": {"Li1": "1 N at 1.90 Å and 3 Cl at 2.51 Å [LiNCl₃, with angles of 93 and 123°]", "Li2": "3 N at 2.10 Å [LiN₃ trigonal plane]", "N": "8 Li (2 at 1.90 and 6 at 2.10 Å) [NLi₈ hexagonal bipyramid]", "Cl": "6 Li at 2.51 Å [ClLi₆ octahedron]"}, "shortest_distances_of_other_pairs_Å": {"Li–Li": 2.14}, "lowest_mixture_of_other_formulas": [{"formula": "Li7N2Cl", "space_group": "R-3m", "share_of_atoms": 0.556, "formation_energy_eV_per_atom": -0.782, "structure_is_from": "Alexandria"}, {"formula": "Li5NCl2", "space_group": "R-3m", "share_of_atoms": 0.444, "formation_energy_eV_per_atom": -1.272, "structure_is_from": "the Materials Project"}], "energy_above_that_mixture_meV_per_atom": -7}, "structure": {"cell": {"a": 3.625, "c": 19.713}, "sites": [["Li", "6c", 0, 0, 0.0966], ["Li", "6c", 0, 0, 0.3443], ["N", "3a", 0, 0, 0], ["Cl", "3b", 0, 0, 0.5]], "relaxed_in": "r²SCAN", "before_relaxation": {"source": "a calculated one from the Materials Project", "space_group": "R-3m", "cell": {"a": 3.621, "c": 19.577}, "sites": [["Li", "6c", 0, 0, 0.0975], ["Li", "6c", 0, 0, 0.3445], ["N", "3a", 0, 0, 0], ["Cl", "3b", 0, 0, 0.5]]}}, "notes_on_the_results": {"notes": ["Through its 1 N and 3 Cl, Li1 shares edges with 3 Li, and corners with 16 Li (Li–N/Cl–Li 84 to 180°). Through its 3 N, Li2 shares edges with 3 Li, and corners with 15 Li (Li–N–Li 84 to 180°).", "The relaxed crystal is itself among the listed phases, one from the Materials Project, and the Materials Project or the COD lists a sample in its space group.", "No moments survive from a start with parallel spins.", "The band gap is indirect, from Γ to the zone-boundary point k = (0, 0.5, 1). The least direct gap lies at Γ. Here k is in the reciprocal axes of the conventional cell."]}, "run_times": {"relaxation_and_ground_state": ["r²SCAN single point, 2 runs (6 atoms): 5 s (196 k-points, spin-polarised) and 5 s (500 k-points) on 4 vCPUs (AMD EPYC).", "r²SCAN relaxation (6 atoms, 196 k-points, 6 steps): 6 s on 4 vCPUs (AMD EPYC).", "r²SCAN single point with band energies, 2 runs (6 atoms, 196 k-points): 5 s (bands at 98 k-points) and 5 s (bands at 8 k-points) on 4 vCPUs (AMD EPYC).", "Together these used 1.7 vCPU-minutes."]}}